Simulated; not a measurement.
{"formula": "Tb3ONSe2", "space_group": "C2/m", "property": "point defect", "of": {"defect": "F on O's site"}, "method": {"name": "r²SCAN supercell at one k-point, searched from several starting structures in PBEsol, relaxed in VASP, given its energies by single points in our DFT code, corrected for its size, and set against HSE06's band edges", "program": "VASP 6.6.1 for the supercells' structures, with our DFT code for their energies, our DFT code for the band edges and the permittivity, and pydefect 0.10.1 for the correction", "known_error": "Twenty donors' levels were 0.15 eV from measured ones on average, but the seven deeper than 0.1 eV were 0.4 off and the worst 1.4; formation energies were 0.5 eV off for Schottky and Frenkel pairs, nearly all in halides, and a like calculation of neutral oxygen vacancies was 0.8 eV off. All those tests but the oxygen vacancies' had VASP's energies for the supercells, and not our DFT code's. The cells weren't relaxed again in our DFT code, which would usually change the energies only slightly."}, "notes": ["Charges from +1 to −1 were calculated, in a supercell of 56 atoms whose images lie 9.7 Å apart. There, at one mean-value k-point, away from Γ, VASP relaxed ten defect structures with PBEsol, and then, with r²SCAN, the best at each charge that the defect held. A relaxation stops, often at its first step in the second functional, once it is predicted to gain under 4 meV more in the first or 8 meV in the second, and that gain is counted. One that runs out of steps may have up to 50 meV left. The size correction (after Kumagai and Oba) uses a static permittivity of 13.0 to 16.6 by axis.", "Aligned by the mean electrostatic potential, HSE06's valence-band top lies 0.35 eV below r²SCAN's, and its conduction-band bottom 0.13 eV above r²SCAN's, whose gap is 2.45 eV with the supercell's settings. The 4f electrons of Tb are held in the core, so any band edge, level or trapping that they would bring is left out. Unless it is said below, a deep level stays put while those edges move, so its depth changes by that edge's shift.", "The remaining notes are on the crystal's structure and ground state.", "Tb is calculated as trivalent, with its 4f electrons held in the core, so their moment and levels are left out. Its PAW file is pslibrary's, regenerated with an added f projector that was set by agreement with VASP.", "Tb's filled 4f level can really lie above the anions' bands, and narrow the gap greatly.", "The gap in r²SCAN is usually too narrow, unless a real 4f level lies inside it."], "caution": "Some of these results are doubtful; see the notes after them.", "values": {"host_band_gap_eV": 2.94, "stable_charges": [1, 0], "further_charges_may_be_stable": true, "transition_levels": [{"charges": "+1/0", "above_valence_band_eV": 2.88, "below_conduction_band_eV": 0.06, "kind": "shallow donor"}], "formation_energy_with_fermi_level_at_valence_band_top_eV": {"+1": -2.46, "0": 0.42}, "formation_energy_with_fermi_level_in_mid_gap_eV": -0.99, "growth_for_these_energies": {"favours_the_defect": "most", "chemical_potentials_from_elements_at_0_K_eV": {"F": -5.66, "O": -5.97}, "in_equilibrium_with": ["solid Tb₄N₂Se₃ from the Materials Project", "solid Tb₂O₂Se from the Materials Project", "solid TbN from the Materials Project", "solid Tb₅Se₆ from Alexandria", "solid Tb₂OSeF₂ from the Materials Project"]}}, "structure": {"cell": {"a": 15.548, "b": 3.914, "c": 9.753, "beta": 98.17}, "sites": [["Tb", "4i", 0.0476, 0, 0.2586], ["Tb", "4i", 0.1943, 0, 0.675], ["Tb", "4i", 0.3926, 0, 0.0555], ["O", "4i", 0.4627, 0, 0.8623], ["N", "4i", 0.0952, 0, 0.811], ["Se", "4i", 0.2141, 0, 0.1497], ["Se", "4i", 0.3702, 0, 0.5289]], "relaxed_in": "r²SCAN", "starting_structure": "a calculated one from the Materials Project"}, "ground_state": {"method": "r²SCAN", "program": "our DFT code", "energy_above_hull_meV_per_atom": 2, "magnetic_order_without_4f_moments": "none"}, "notes_on_the_results": {"notes": ["The formation energies and levels are from single points in our DFT code with r²SCAN, at the same k-point, on the structures that VASP relaxed: the perfect cell's and the defect's at a charge of +1. The elements' energies are our DFT code's too, as the chemical potentials are. The structures, the spins, the orbitals that decide which states count and the band masses are VASP's. So are r²SCAN's own gap and band edges above. Our DFT code holds the 4f electrons of Tb in the core too, with an f projector that was set by agreement with VASP.", "The level (+1/0) is shallow: no deeper state of its electron was found by a search that began in PBEsol, and a hydrogen-like model with a calculated band mass of 0.97 free-electron masses binds it by roughly 0.059 eV.", "At a charge of +1, it has 4 Tb at 2.42 Å, 1 O at 2.71 Å and 2 N at 2.91 Å, where O had 4 Tb at 2.28 to 2.31 Å, 1 O at 2.77 Å and 2 N at 2.94 Å.", "The competing phases have Tb only as trivalent, so a real phase with another valence could raise the defect's least cost. These energies put the crystal 2 meV per atom above its competing phases of other formulas, which is within the functional's error, so it is taken as level with them, which narrows the chemical potentials' range or fixes them.", "At a charge of −1 the extra electrons spread widely from each of the search's usual starting structures that settled in PBEsol, whose conduction band lies too low. So four distorted starting structures were relaxed again at a k-point where that band lies 0.32 eV higher. None gave a settled structure with those electrons localised in the gap. A DX centre isn't ruled out.", "F₂, N₂ and O₂ are taken as no richer than at 1000 K and 1 bar, and all else is at 0 K. With the Fermi level less than 2.46 eV above the valence-band top its energy is below zero, so it would form until it had pushed the Fermi level back.", "Only the nearest neighbours are listed, so longer bonds may be left out. HSE06 often makes so wide a gap too narrow, by a few tenths of an eV or, in the widest, by over 2 eV, so levels may lie further from one edge or both than is given, and one just inside the true gap may be missed. The edges' error also passes into the formation energies of charged states, and of those with a shallow or localised carrier."]}, "run_times": {"this_property": ["Our DFT code, r²SCAN single point (14 atoms, 36 k-points): 11 s on 4 vCPUs (AMD EPYC).", "Our DFT code, HSE06 single point with band energies (14 atoms, 36 k-points, bands at 2 k-points): 2.6 min on 16 vCPUs (AMD EPYC).", "Our DFT code, r²SCAN single point with band energies (14 atoms, 81 k-points, bands at 4 k-points): 24 s on 4 vCPUs (AMD EPYC).", "Our DFT code, r²SCAN DFPT Γ-point phonons, permittivity and Born charges with their ground state (14 atoms, 60 k-points, 768-point k-mesh for the field's response in a reduced basis): 24 min on 16 vCPUs (AMD EPYC).", "pydefect, finite-size charge corrections, 9 runs: 2 to 3 s each on 4 vCPUs (Intel Xeon), summing to 20 s.", "Our DFT code, r²SCAN single point, 2 runs (56 atoms, 1 k-point): 14 s and 19 s (charged cell) on 16 vCPUs (Intel Xeon).", "Its runs, timed or not, include those on the perfect crystal, and any on an element, but not those behind its hull of competing phases."]}}